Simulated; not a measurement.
{"formula": "BaSr2CoO5", "space_group": "I4/mcm", "property": "band gap and magnetic moments under pressure", "method": {"name": "r²SCAN+U (U = 2.3 eV on Co), from cells of slightly less and more volume with the shape and atoms relaxed, at 0 K", "program": "dft", "known_error": "In our tests of r²SCAN on nine mostly stiff crystals without moments, the gap's dE/d ln V was on average 1.0 eV from the measured one and its dE/dP 7 meV per GPa, though a soft crystal's error per GPa can be many times that, and those tests say nothing of a magnet's slopes."}, "notes": ["The remaining notes are on the crystal's structure and ground state.", "In our tests on oxides, the gap in r²SCAN with a U missed measured ones by 0.5 eV on average, and was about as often too wide as too narrow.", "r²SCAN+U can choose the wrong magnetic order, or give one to a crystal that really has none."], "values": {"gap_slope_with_pressure_meV_per_GPa": -19.0, "gap_slope_with_log_volume_eV": 1.65, "least_direct_gap_slope_with_log_volume_eV": 1.65, "log_moment_slope_with_log_volume": 0.08, "hydrostatic_bulk_modulus_GPa": 86.8}, "structure": {"cell": {"a": 6.99, "c": 11.319}, "sites": [["Ba", "4a", 0, 0, 0.25], ["Sr", "8h", 0.1769, 0.6769, 0], ["Co", "4b", 0, 0.5, 0.25], ["O", "4c", 0, 0, 0], ["O", "16l", 0.1397, 0.6397, 0.3506]], "relaxed_in": "r²SCAN+U (U = 2.3 eV on Co)", "starting_structure": "a calculated one from the Alexandria database"}, "ground_state": {"method": "r²SCAN+U", "program": "dft", "energy_above_hull_meV_per_atom": 0, "band_gap_eV": 0.74, "magnetic_order": "antiferromagnetic"}, "notes_on_the_results": {"notes": ["With 2% less and more volume (steps of 0.02 in ln V), and the shape and atoms relaxed, in the same magnetic order, the pressure changes by +1.81 and −1.66 GPa, which is a bulk modulus of 86.8 GPa. Each 1% of volume changes a by 0.38% and c by 0.25%.", "The r²SCAN+U gap changes by −33 meV when squeezed and by +33 meV when stretched, so dE/d ln V is 1.65 eV and dE/dP is −19.0 meV per GPa.", "The gap stays direct, so the least direct gap has nearly the same slope.", "The integral of the spin density's size, which is 0.56 μB per atom, changes by −0.17% when squeezed and by +0.16% when stretched, so d ln m/d ln V is 0.08."]}, "run_times": {"this_property": ["r²SCAN+U relaxation in a fixed cell, 5 runs (36 atoms, 72 k-points, spin-polarised): from 28 s (1 step) to 51 s (4 steps) on 16 vCPUs (AMD EPYC), summing to 3.4 min.", "r²SCAN+U single point with band energies, 3 runs (36 atoms, 72 k-points, bands at 21 k-points, spin-polarised): 31 to 36 s each on 16 vCPUs (AMD EPYC), summing to 1.7 min.", "Together these used 82 vCPU-minutes."]}}